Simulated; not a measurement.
{"material": "amorphous Zr₆₀Y₄₀ oxide", "family": "amorphous high-κ oxides", "design": {"base": "Y", "second": "Zr", "second_percent": 60, "third": null, "third_percent": 0, "fourth": null, "fourth_percent": 0, "nitrogen": 0}, "nominal_atomic_percent": {"O": 64.29, "Y": 14.29, "Zr": 21.43}, "method": "One cell of this glass, which learned potentials quenched from the melt and DFT then relaxed. One cell's values scatter about the glass's. Springs kept the hot anions from pairing. So fast a quench leaves more disorder than a real glass has, and the composition may really crystallise or unmix. VASP then calculated the cells in r²SCAN+rVV10 at one k-point, without spin. A cell counts as relaxed if no force is over 0.15 eV/Å. A learned potential proposes how the ions follow a strain or a field, and directions in which it slides are pinned. That can leave one cell's modulus a fifth too high. The moduli are Voigt's averages, an upper bound. Neighbours are counted within 1.32 times the cation's usual distance to its three nearest anions, and their means are over the cations. The mean bond length averages each kind of bond's median. The formation energy is from the elements' crystals and molecules, whose runs had their own cutoff and k-meshes, with no correction. The electrons' responses are plain r²SCAN's. The spectrum is of independent electrons on a finer mesh, with the empty bands raised by HSE06's shift. Tauc's line is fitted where α is 30,000 to 200,000 per cm, and no gap is given where it ends well below the cells' lowest transitions. The index is at 633 nm, from ε∞ in a finite field, with that spectrum's dispersion.", "check_against_measurements": {"summary": "Against measurements on dense films and bulk glasses of oxides and oxynitrides, this method's mean error, and its root-mean-square error in a change, were: density 1% low and 5% (45 cases); Young's modulus 18% low and 21% (29 cases); index 1% high and 3% (34 cases); dielectric constant κ 3% low and 37% (76 cases); Tauc gap 13% low and 23% (31 cases, and 1 with no value). Over amorphous materials of all sorts, they were 1% high and 2% for 50 bond lengths, and 1% high and 13% for 53 coordination numbers. No formation energy or thermal conductivity was compared.", "properties": {"density": {"bar": "met", "least_change_taken_as_resolved": "12%"}, "Young's modulus": {"bar": "missed, with an error in a change of 21% (23% among films), against a bar of 11% and 64% for predicting no change", "least_change_taken_as_resolved": "26%"}, "refractive index": {"bar": "missed, with an error in a change of 4.1% among films, against a bar of 3.5% and 19% for predicting no change", "least_change_taken_as_resolved": "7%"}, "dielectric constant κ": {"bar": "missed, with an error in a change of 37% (45% among films), against a bar of 15% and 90% for predicting no change", "least_change_taken_as_resolved": "57%"}, "Tauc gap": {"bar": "missed, with an error in a change of 23%, against a bar of 9% and 39% for predicting no change", "least_change_taken_as_resolved": "26%"}, "mean bond length": {"bar": "missed, with an error in a change of 2.7% among films, against a bar of 2% and 22% for predicting no change", "least_change_taken_as_resolved": "4%"}, "mean coordination number": {"bar": "missed, with an error in a change of 13% (15% among films), against a bar of 10% and 69% for predicting no change", "least_change_taken_as_resolved": "17%"}}}, "known_limit": "In the comparison with measurements, five of nine films with much La or Zr had a calculated κ of 1.6 to 1.8 times the measured one, though two of LaLuO₃ had a third too little. So a rise in κ that comes from adding either may not be real.", "atoms_in_the_cell": {"O": 63, "Y": 14, "Zr": 21}, "density_g_per_cm3": 5.541, "youngs_modulus_gpa": 154.676, "mean_coordination": 6.629, "mean_bond_length_angstrom": 2.22, "formation_energy_ev_per_atom": -3.749, "static_dielectric_constant": 21.986, "refractive_index": 2.136, "tauc_gap_ev": 4.971, "bulk_modulus_gpa": 130.01, "shear_modulus_gpa": 59.413, "electronic_dielectric_constant": 4.411, "hse06_gap_between_levels_at_gamma_ev": 4.947, "failures": [], "structure_from_the_learned_potential": {"cubic_cell_side_angstrom": 10.786, "positions_angstrom": {"O": [[6.477, 6.687, 6.812], [10.342, 10.1, 8.757], [3.927, 10.659, 2.299], [0.41, 2.464, 6.155], [2.18, 4.309, 0.747], [10.605, 3.926, 10.637], [9.491, 7.767, 4.974], [1.59, 1.444, 3.987], [7.049, 5.54, 1.617], [9.497, 0.033, 0.395], [9.423, 4.289, 7.54], [6.333, 8.899, 8.792], [4.392, 5.944, 3.607], [4.363, 10.45, 7.728], [4.858, 1.322, 4.576], [7.808, 5.285, 4.321], [9.254, 10.163, 3.596], [1.754, 4.82, 8.669], [3.916, 8.722, 10.301], [7.476, 3.053, 0.504], [8.542, 5.568, 9.914], [9.22, 1.699, 8.727], [6.558, 8.567, 4.69], [6.725, 10.492, 0.292], [8.584, 9.107, 7.243], [0.219, 2.324, 1.951], [2.181, 4.408, 3.349], [1.473, 7.088, 3.051], [8.678, 8.463, 10.161], [4.905, 3.762, 0.562], [1.629, 10.367, 7.3], [6.844, 4.233, 8.458], [6.284, 2.986, 6.111], [2.91, 1.541, 6.065], [1.396, 8.323, 8.873], [4.039, 2.914, 7.874], [9.644, 5.425, 1.926], [3.707, 6.874, 7.07], [1.302, 8.338, 5.532], [3.456, 4.205, 5.689], [3.494, 6.505, 0.844], [8.609, 2.118, 3.037], [8.688, 2.008, 5.649], [5.043, 8.431, 2.337], [1.58, 9.861, 0.46], [3.631, 2.532, 2.354], [6.489, 6.821, 10.32], [6.239, 3.183, 3.092], [10.207, 3.982, 3.939], [9.998, 8.445, 1.682], [3.489, 1.243, 10.674], [6.679, 0.069, 5.661], [10.025, 6.866, 7.678], [10.444, 10.521, 5.867], [7.43, 8.178, 1.753], [6.745, 0.302, 2.851], [3.82, 9.46, 5.128], [6.657, 1.316, 8.205], [4.562, 5.181, 9.264], [0.002, 6.809, 10.521], [1.488, 9.842, 3.288], [1.491, 2.034, 8.602], [1.031, 5.168, 6.032]], "Y": [[2.555, 6.278, 4.976], [2.811, 10.398, 9.26], [7.954, 10.469, 9.078], [2.931, 8.426, 1.765], [5.168, 8.514, 6.818], [5.158, 4.936, 7.13], [6.355, 6.818, 3.408], [2.07, 0.877, 1.764], [9.423, 2.212, 0.197], [3.184, 3.265, 9.865], [2.996, 6.699, 9.336], [7.813, 7.188, 8.388], [5.465, 1.698, 1.315], [9.684, 5.513, 5.676]], "Zr": [[10.472, 5.241, 9.137], [5.842, 8.627, 0.05], [6.957, 1.832, 4.423], [7.884, 2.814, 7.492], [10.76, 8.9, 10.42], [4.956, 1.357, 6.896], [1.942, 3.546, 6.987], [0.597, 4.322, 1.948], [8.29, 9.566, 5.336], [10.31, 2.034, 4.239], [3.757, 4.855, 1.95], [8.705, 6.816, 0.748], [8.1, 4.157, 2.731], [0.109, 8.682, 7.18], [5.2, 10.019, 3.718], [0.08, 1.04, 7.612], [2.055, 10.469, 5.297], [8.319, 10.001, 1.78], [0.097, 8.434, 3.577], [6.42, 4.749, 10.368], [3.264, 2.661, 4.297]]}}, "structure_relaxed_by_dft": {"cubic_cell_side_angstrom": 10.769, "positions_angstrom": {"O": [[6.465, 6.666, 6.778], [10.316, 10.091, 8.743], [3.925, 10.643, 2.292], [0.413, 2.451, 6.129], [2.206, 4.354, 0.754], [10.616, 3.934, 10.633], [9.461, 7.762, 4.958], [1.582, 1.417, 3.975], [7.018, 5.543, 1.621], [9.489, 0.036, 0.393], [9.423, 4.264, 7.534], [6.307, 8.872, 8.782], [4.398, 5.953, 3.626], [4.342, 10.427, 7.703], [4.843, 1.318, 4.557], [7.801, 5.268, 4.312], [9.259, 10.174, 3.589], [1.76, 4.816, 8.653], [3.893, 8.709, 10.298], [7.507, 3.083, 0.528], [8.542, 5.551, 9.897], [9.19, 1.693, 8.717], [6.549, 8.571, 4.683], [6.703, 10.472, 0.293], [8.553, 9.08, 7.239], [0.236, 2.337, 1.949], [2.204, 4.399, 3.359], [1.449, 7.037, 3.029], [8.666, 8.453, 10.127], [4.908, 3.722, 0.545], [1.61, 10.353, 7.281], [6.837, 4.234, 8.446], [6.268, 2.991, 6.1], [2.901, 1.537, 6.058], [1.391, 8.309, 8.848], [4.03, 2.905, 7.875], [9.626, 5.435, 1.924], [3.698, 6.861, 7.062], [1.286, 8.323, 5.513], [3.451, 4.193, 5.687], [3.566, 6.492, 0.865], [8.586, 2.116, 3.025], [8.673, 1.987, 5.64], [5.05, 8.427, 2.321], [1.572, 9.845, 0.457], [3.61, 2.522, 2.34], [6.505, 6.813, 10.312], [6.205, 3.207, 3.092], [10.195, 3.98, 3.923], [9.973, 8.437, 1.674], [3.473, 1.234, 10.658], [6.651, 0.075, 5.649], [9.999, 6.842, 7.662], [10.395, 10.491, 5.87], [7.425, 8.18, 1.756], [6.729, 0.319, 2.838], [3.809, 9.421, 5.11], [6.634, 1.316, 8.19], [4.562, 5.183, 9.254], [0.011, 6.801, 10.511], [1.498, 9.802, 3.269], [1.468, 2.03, 8.599], [1.028, 5.154, 6.024]], "Y": [[2.558, 6.269, 4.98], [2.8, 10.387, 9.242], [7.923, 10.444, 9.066], [2.936, 8.406, 1.768], [5.17, 8.496, 6.804], [5.142, 4.919, 7.116], [6.364, 6.81, 3.424], [2.053, 0.866, 1.759], [9.435, 2.214, 0.184], [3.165, 3.269, 9.858], [3.005, 6.694, 9.33], [7.792, 7.164, 8.369], [5.419, 1.653, 1.3], [9.665, 5.495, 5.664]], "Zr": [[10.464, 5.241, 9.124], [5.822, 8.601, 0.082], [6.936, 1.854, 4.408], [7.872, 2.817, 7.476], [10.741, 8.89, 10.397], [4.953, 1.351, 6.883], [1.932, 3.532, 6.98], [0.611, 4.351, 1.952], [8.297, 9.571, 5.336], [10.293, 2.024, 4.216], [3.798, 4.83, 1.97], [8.685, 6.814, 0.741], [8.087, 4.149, 2.708], [0.099, 8.662, 7.171], [5.203, 10.011, 3.726], [0.06, 1.035, 7.59], [2.058, 10.435, 5.286], [8.307, 10.002, 1.782], [0.091, 8.404, 3.558], [6.417, 4.746, 10.359], [3.24, 2.654, 4.289]]}}, "run_times": ["melt and quench on the learned potential PET-MAD-S 1.6 (with VASP's single points, to correct its pressure), 6 runs (98 atoms): 5,860 to 13,284 s each on 4 vCPUs (AMD EPYC).", "r²SCAN+rVV10 relaxation in VASP, 6 runs (98 atoms): 286 to 1,058 s each on 16 vCPUs (AMD EPYC, Intel Xeon).", "r²SCAN response to a field in VASP, 4 runs (98 atoms): 1,063 to 2,286 s each on 16 vCPUs (AMD EPYC, Intel Xeon).", "r²SCAN+rVV10 force constants in VASP, 4 runs (98 atoms): 606 to 839 s each on 16 vCPUs (AMD EPYC, Intel Xeon).", "r²SCAN+rVV10 elastic constants in VASP, 6 runs (98 atoms): 1,017 to 1,591 s each on 16 vCPUs (AMD EPYC).", "HSE06 levels in VASP, 4 runs (98 atoms): 297 to 409 s each on 16 vCPUs (AMD EPYC).", "r²SCAN optical spectrum in VASP, 4 runs (98 atoms): 607 to 1,400 s each on 16 vCPUs (AMD EPYC, Intel Xeon)."]}